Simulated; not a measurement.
{"formula": "LaPd7", "space_group": "Fm-3m", "property": "Bader charges", "method": {"name": "r²SCAN, with Bader's analysis of the density", "program": "our DFT code", "known_error": "In our tests on over 100 crystals, our DFT code's and VASP's mean charges of an element differed by 0.01 e in the median, and by about 0.3 e at most, in perchlorates, where our DFT code's match a calculation with all the electrons."}, "notes": ["Sites are numbered by element in the order of the structure's list, and are given only where an element's atoms differ by 0.05 e or more.", "A Bader charge is not an oxidation state: in a salt it's usually smaller, and in an alloy it also counts how the atoms share the space.", "Our own script averages the atoms' charges, and gives any maximum of the density on a bond between two like atoms of a non-metal or metalloid to those atoms.", "Electrons between the atoms, as in an electride, count as an atom's unless the density has a maximum there."], "values": {"mean_charges_e": {"La": 1.44, "Pd": -0.21}, "charges_of_unlike_sites_e": {"Pd1": -0.07, "Pd2": -0.23}, "mean_basin_volumes_Å3": {"La": 16.8, "Pd": 16.6}}, "structure": {"cell": {"a": 8.097}, "sites": [["La", "4a", 0, 0, 0], ["Pd", "4b", 0.5, 0.5, 0.5], ["Pd", "24d", 0, 0.25, 0.25]], "relaxed_in": "r²SCAN", "starting_structure": "a calculated one from the Alexandria database"}, "ground_state": {"method": "r²SCAN", "program": "our DFT code", "energy_above_hull_meV_per_atom": 23, "magnetic_order": "none"}, "run_times": {"this_property": ["Our DFT code, r²SCAN single point with Bader charges (8 atoms, 9×9×9 k-mesh): 11 s on 4 vCPUs (AMD EPYC)."]}}